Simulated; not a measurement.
{"step": "Ge–H → bare Ge + H in a nearby bond", "site": "a dangling bond on Ge, backed by two Si and one Ge", "place": "1.4 Å into the Si₀.₂₅Ge₀.₇₅ from interface 1, relaxed Si₀.₂₅Ge₀.₇₅(001) under SiO₂", "stack": "SiO₂ on relaxed Si₀.₂₅Ge₀.₇₅(001)", "series": ["H that leaves one passivated site, to end in a nearby bond (at H107, a dangling bond on Ge, backed by two Si and one Ge) in a stack of SiO₂ on relaxed Si₀.₂₅Ge₀.₇₅(001), by the charge", "the step X–H → bare X + H in a nearby bond (X is the site's own atom), at the dangling bonds in a stack of SiO₂ on relaxed Si₀.₂₅Ge₀.₇₅(001)", "X–H → bare X + H in a nearby bond (X is the site's own atom), at the dangling bond that H107 leaves in a stack of SiO₂ on relaxed Si₀.₇₅Ge₀.₂₅(001), and in stacks of the same bonding, by the channel's share of Ge"], "model": "The clean cell has 212 atoms and is 11.2 × 11.2 Å in the plane. It repeats 18 Å of Si₀.₂₅Ge₀.₇₅ and 12 Å of amorphous SiO₂, with no vacuum. In the plane the Si₀.₂₅Ge₀.₇₅ has r²SCAN's lattice constant (a = 5.611 Å). The alloy is ordered, but its atoms that bond to the film's anions are all Si, and those that bear H are Ge. Its band edges are those of a 16-atom cell of another order, which in r²SCAN lay within 0.06 eV (about 10% of the gap) of the mean of six random 64-atom ones. The film is one small, fully bonded network of about 2.2 g/cm³, which stands in for the glass. The channel's atoms with one, two and three bonds to O number 5, 2 and 1 at interface 1, and 4, 3 and 2 at interface 2. The cell has the bonds of a model of SiO₂ on relaxed Si₀.₅Ge₀.₅(001). That is one of 48 networks that were annealed by switching bonds under a model of springs, with four H atoms on chosen sorts of site. The learned potential PET-MAD relaxed the lowest, and r²SCAN chose among eight for a low energy, a clean gap, a small field in the channel and a usual density. The cell was aged until 47 anneals and pushes with PET-MAD proposed nothing that r²SCAN put 0.01 eV lower. r²SCAN then relaxed its atoms and its period. A real interface has many local structures, and this is only one. The alloy's order has two planes of pure Ge and two of half Ge in turn, which a trend with depth will follow.", "method": "Plane-wave PAW DFT in our DFT code, with waves that fade out about a cutoff of 510 eV and end at 561, the one k-point (¼, ¼, ¼) and 0.01 eV of Gaussian smearing. A model of springs sketched routes for this step, with its possible partners and the sides from which they meet. A learned potential followed those, and proposed 3 routes. The meta-GGA r²SCAN took a single point at each one's top, and relaxed the ends of each, with all atoms free in a fixed lattice. It ran a climbing-image nudged elastic band of five inner images on 2 of them, and the one with about the lowest top is given, with a preference for the named bonds and for low ends. The screened hybrid HSE06 then relaxed that route's ends and band again. The values in the double range-separated hybrid HISS are single points on HSE06's structures. The values in the GGA RPBE are single points on r²SCAN's structures. The periodic images of each stage's fitted dipole are removed by this study's own model of layered dielectrics. Every functional's start, top and end were solved with a search for lower electronic states. This is one step at one site of one model, and another mechanism can be lower. The energies have no vibrations, tunnelling or temperature.", "known_errors": "Against 10 measured activation energies of H₂'s reaction with dangling bonds and of the H's loss, with zero-point terms, HSE06 was 0.35 eV off on average (16% of their size). That missed our marks, but beat predicting no change between like cases. The others' mean misses were: HISS 0.36 eV (17%), r²SCAN 0.39 eV (18%). At the Si and Ge of a channel, its barriers counted from H₂ in the gas were on average 0.33 eV too low (21%), and its energies to free an H atom 0.48 eV too high (18%). Some of the measured barriers count from H₂ dissolved in the oxide, which could move that first error by 0.1 eV (6%) either way. Those are all in Si, SiGe, SiC or SiO₂, and no other material's, passivant's or step's energy was checked. In 162 cases drawn at random, a wider search from another seed found a top over 0.1 eV lower in r²SCAN for 11, by up to 1.05 eV (65% of its barrier). In 124 cases, VASP's r²SCAN barrier on the same structures differed by 0.01 eV on average (0.9%).", "notes": ["In HSE06 the path passes a well of at least 0.26 eV, so it is more than one step, and only one of its tops was climbed.", "In r²SCAN the path passes a well of at least 0.25 eV, so it is more than one step, and only one of its tops was climbed."], "conventions": "The reaction energy is the end's less the start's. Each is this route's own local minimum, with the reactants or the products side by side, and their lowest form can lie well under it. Atoms keep their numbers in the clean stack, but for added ones and the site's own H, which follow those, and z runs across the layers. Each near atom is given in one periodic image, so a bond may cross the cell's edge. An IAO charge is an atom's charge in our DFT code's intrinsic atomic orbitals.", "bonds_in_HSE06": {"broken": ["Si92–Si99", "Ge100–H213"], "formed": ["Si92–H213", "Si99–H213"]}, "barrier_eV": {"HSE06": 2.22, "HISS": 2.5, "r²SCAN": 2.15, "RPBE": 1.91}, "reverse_barrier_eV": {"HSE06": 0.64, "HISS": 0.77, "r²SCAN": 0.62, "RPBE": 0.46}, "reaction_energy_eV": {"HSE06": 1.58, "HISS": 1.73, "r²SCAN": 1.53, "RPBE": 1.45}, "agreement_of_the_functionals": {"spread_of_the_barrier": "0.59 eV, or 27% of HSE06's barrier", "all_give_the_reaction_energy_one_sign": true}, "paths": {"HSE06": {"distance_along_it_angstrom": [0.0, 1.49, 3.11, 4.51, 6.2, 7.6, 8.81], "uncorrected_energy_eV": [0.0, 1.56, 1.56, 1.3, 1.52, 2.22, 1.58], "lengths_angstrom": {"Si92–Si99": [2.39, 2.4, 2.38, 2.41, 2.39, 2.63, 3.18], "Si92–H213": [3.22, 3.49, 2.66, 1.8, 1.56, 1.58, 1.74], "Si99–H213": [4.02, 5.0, 4.77, 3.99, 3.22, 2.01, 1.58], "Ge100–H213": [1.53, 1.53, 1.74, 1.69, 1.76, 2.08, 3.03]}}, "r²SCAN": {"distance_along_it_angstrom": [0.0, 1.46, 3.05, 4.47, 6.14, 7.59, 8.8], "uncorrected_energy_eV": [0.0, 1.49, 1.52, 1.27, 1.48, 2.15, 1.53], "lengths_angstrom": {"Si92–Si99": [2.39, 2.4, 2.38, 2.41, 2.39, 2.64, 3.19], "Si92–H213": [3.22, 3.51, 2.74, 1.81, 1.56, 1.58, 1.74], "Si99–H213": [4.01, 4.98, 4.8, 4.02, 3.25, 2.0, 1.58], "Ge100–H213": [1.52, 1.53, 1.73, 1.68, 1.74, 2.09, 3.04]}}}, "hydrogen's_vibrations_in_r²SCAN": {"moving_atoms_with_all_others_held": ["H213"], "harmonic_modes_per_cm": {"start": [604, 619, 2131], "top": ["667i", 569, 1674], "end": [590, 803, 1713]}, "zero_point_energy_to_add_eV": {"barrier": {"H": -0.069, "D": -0.049}, "reverse_barrier": {"H": -0.053, "D": -0.038}, "reaction_energy": {"H": -0.015, "D": -0.011}}}, "rates": {"about": "Estimates as (kT/h) exp(−barrier/kT), with any zero-point term above, and with no entropy or tunnelling. They are for atoms that already lie as at that end, so the supply of a reactant isn't in them. A barrier under 0.15 eV has none, nor has a path with no top between its ends, or an end that is held or that lies over a dip. The isotope ratio is from the harmonic partition functions of the modes above. An error of 0.1 eV is a factor of 18 at 125 °C, and of 6 at 400 °C.", "forward at 125 °C": {"log10_per_second": {"HSE06": -14.3, "HISS": -17.9, "r²SCAN": -13.4, "RPBE": -10.4}, "spread_in_decades": 7.5, "rate_over_that_with_D_for_every_moving_H": 2.0}, "forward at 400 °C": {"log10_per_second": {"HSE06": -3.0, "HISS": -5.1, "r²SCAN": -2.4, "RPBE": -0.6}, "spread_in_decades": 4.5, "rate_over_that_with_D_for_every_moving_H": 1.7}, "reverse at 125 °C": {"log10_per_second": {"HSE06": 5.5, "HISS": 3.8, "r²SCAN": 5.7, "RPBE": 7.8}, "spread_in_decades": 4.0, "rate_over_that_with_D_for_every_moving_H": 1.7}, "reverse at 400 °C": {"log10_per_second": {"HSE06": 8.8, "HISS": 7.8, "r²SCAN": 8.9, "RPBE": 10.1}, "spread_in_decades": 2.3, "rate_over_that_with_D_for_every_moving_H": 1.5}}, "electrons_in_HSE06": {"gap of Si₀.₂₅Ge₀.₇₅, eV": 0.83, "start": {"iao_charges": {"H213": -0.03, "Ge100": 0.01, "Si92": 0.01, "Si99": 0.56}}, "top": {"iao_charges": {"H213": 0.04, "Ge100": -0.17, "Si92": 0.09, "Si99": 0.6}, "localised orbitals over the valence edge of Si₀.₂₅Ge₀.₇₅": [{"eV": -0.48, "spin": "both", "filling": 1.0, "largest_shares": {"Ge100": 0.24, "Ge93": 0.07, "Si92": 0.05, "Ge82": 0.04}}]}, "end": {"iao_charges": {"H213": -0.13, "Ge100": -0.2, "Si92": 0.21, "Si99": 0.74}, "localised orbitals over the valence edge of Si₀.₂₅Ge₀.₇₅": [{"eV": -0.52, "spin": "both", "filling": 1.0, "largest_shares": {"Ge100": 0.31, "Si92": 0.08, "Ge93": 0.06, "Si97": 0.05}}]}}, "ends_in_HSE06": {"start": [{"atom": "H213", "bonds_angstrom": {"Ge100": 1.526}}, {"atom": "Ge100", "bonds_angstrom": {"H213": 1.526, "Si92": 2.371, "Si97": 2.432, "Ge93": 2.451}, "bond_angles_degrees": [102.3, 102.8, 107.8, 109.6, 113.1, 119.3]}, {"atom": "Si92", "bonds_angstrom": {"Ge100": 2.371, "Ge83": 2.389, "Si99": 2.391, "Ge84": 2.411}, "bond_angles_degrees": [96.6, 97.3, 108.8, 109.7, 113.4, 125.6]}, {"atom": "Si99", "bonds_angstrom": {"O182": 1.664, "Si92": 2.391, "Si104": 2.421, "Ge91": 2.449}, "bond_angles_degrees": [101.4, 104.9, 107.0, 107.8, 115.3, 119.7]}], "end": [{"atom": "H213", "bonds_angstrom": {"Si99": 1.578, "Si92": 1.745}, "bond_angles_degrees": [146.9]}, {"atom": "Ge100", "bonds_angstrom": {"Si92": 2.356, "Si97": 2.48, "Ge93": 2.491}, "bond_angles_degrees": [92.4, 96.1, 99.6]}, {"atom": "Si92", "bonds_angstrom": {"H213": 1.745, "Ge83": 2.355, "Ge100": 2.356, "Ge84": 2.383}, "bond_angles_degrees": [94.0, 99.7, 100.0, 114.7, 115.1, 124.6]}, {"atom": "Si99", "bonds_angstrom": {"H213": 1.578, "O182": 1.641, "Si104": 2.4, "Ge91": 2.429}, "bond_angles_degrees": [99.9, 103.1, 103.7, 113.6, 115.7, 121.0]}]}, "near_atoms_in_HSE06_angstrom": {"start": {"H213": [1.36, 1.35, 1.16], "Si92": [0.04, -0.07, -1.41], "Si99": [-1.79, -0.83, -0.08], "Ge100": [1.16, 1.71, -0.31], "O182": [-1.6, -0.96, 1.57], "Si97": [-0.57, 3.42, -0.22], "Ge84": [1.52, -1.48, -2.7], "Ge83": [-1.22, 1.29, -2.92], "Si104": [-3.52, 0.85, -0.23], "O195": [-0.75, 3.37, 1.44], "O189": [0.69, -3.59, 1.16], "Si113": [-2.29, -1.97, 2.64], "Ge91": [-2.6, -2.85, -1.2], "O201": [3.88, -0.13, 1.13], "O156": [2.6, 1.02, 3.15], "Ge93": [3.15, 2.7, -1.34], "O154": [-3.94, 1.29, 1.3], "O158": [-1.71, -3.45, 2.31], "Si124": [1.82, 0.33, 4.39], "Si117": [0.32, 4.15, 2.38], "O183": [1.75, 4.16, 1.62], "Si123": [4.04, 0.49, 2.61], "Ge74": [0.3, 2.71, -4.18], "O209": [-3.89, -2.08, 2.45], "Ge88": [-4.0, -1.58, -2.78], "Ge82": [1.73, 4.16, -2.76]}, "top, those over 0.1 Å from the start": {"H213": [0.0, 0.0, 0.0], "Si92": [0.16, 0.07, -1.57], "Ge100": [1.29, 1.63, 0.1], "Si97": [-0.5, 3.33, -0.19], "Ge83": [-1.3, 1.35, -2.93]}, "end, those over 0.1 Å from the start": {"H213": [-0.57, -0.66, -0.6], "Si92": [0.43, 0.28, -1.67], "Si99": [-2.01, -0.9, 0.0], "Ge100": [1.32, 1.62, 0.05], "O182": [-1.73, -0.94, 1.62], "Si97": [-0.46, 3.32, -0.2], "Ge84": [1.61, -1.47, -2.78]}}, "other_routes_in_r²SCAN": ["Its top lies 0.15 eV over the given one's."], "run_times": ["r²SCAN relaxation in our DFT code (212 atoms): 55 s on 16 vCPUs (AMD EPYC).", "r²SCAN single point with a search for lower states in our DFT code, 4 runs (212 atoms): 140 to 220 s each on 16 vCPUs (AMD EPYC, Intel Xeon).", "sketches of the reaction's routes from a model of springs: 4 s on 2 vCPUs (AMD EPYC).", "searches for saddles and their ends with a learned potential, and not DFT (212 atoms): 37 s on one shared H100.", "r²SCAN single point in our DFT code, 3 runs (212 atoms): 63 to 108 s each on 16 vCPUs (AMD EPYC, Intel Xeon).", "r²SCAN relaxation of a reaction's end in our DFT code, 6 runs (212 atoms): 87 to 348 s each on 16 vCPUs (AMD EPYC, Intel Xeon).", "r²SCAN elastic band in our DFT code, 2 runs (212 atoms): 920 to 1,753 s each on 16 vCPUs (Intel Xeon).", "HSE06 relaxation in our DFT code (212 atoms): 328 s on 16 vCPUs (AMD EPYC).", "HSE06 single point with a search for lower states in our DFT code (212 atoms): 38 s on one H200.", "HSE06 relaxation of a reaction's end in our DFT code, 2 runs (212 atoms): 322 to 429 s each on 16 vCPUs (AMD EPYC, Intel Xeon).", "HSE06 elastic band in our DFT code (212 atoms): 2,670 s on 32 vCPUs (AMD EPYC).", "HSE06 single point with a search for lower states in our DFT code, 3 runs (212 atoms): 656 to 1,775 s each on 32 vCPUs (AMD EPYC, Intel Xeon).", "HISS single point with a search for lower states in our DFT code, 3 runs (212 atoms): 758 to 951 s each on 32 vCPUs (AMD EPYC).", "HISS single point with a search for lower states in our DFT code (212 atoms): 64 s on one H100.", "RPBE single point with a search for lower states in our DFT code, 4 runs (212 atoms): 88 to 103 s each on 16 vCPUs (AMD EPYC).", "r²SCAN displacements of hydrogen in our DFT code, 3 runs (212 atoms): 289 to 609 s each on 16 vCPUs (AMD EPYC 9755, Intel Xeon)."]}